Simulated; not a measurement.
{"material": "amorphous Ge₃₁Te₃₆Se₃₃", "family": "selector and phase-change alloys", "design": {"base": "Ge", "second": "Se", "second_percent": 33, "third": "Te", "third_percent": 36, "fourth": null, "fourth_percent": 0}, "nominal_atomic_percent": {"Ge": 31.0, "Se": 33.0, "Te": 36.0}, "method": "One cell of this glass, which learned potentials quenched from the melt and DFT then relaxed. One cell's values scatter about the glass's. The melts were cooled under a load, which was chosen to bring six trial glasses near their measured densities. So fast a quench leaves more disorder than a real glass has, and the composition may really crystallise or unmix. VASP then calculated the cells in r²SCAN+rVV10 at one k-point, without spin. A cell counts as relaxed if no force is over 0.15 eV/Å. A learned potential proposes how the ions follow a strain or a field, and directions in which it slides are pinned. That can leave one cell's modulus a fifth too high. The moduli are Voigt's averages, an upper bound. Neighbours are counted within 0.4 Å of the sum of their covalent radii but not across four-membered rings, and their means are over the atoms. The mean bond length averages each kind of bond's median. The formation energy is from the elements' crystals and molecules, whose runs had their own cutoff and k-meshes, with no correction. The electrons' responses are plain r²SCAN's. The spectrum is of independent electrons on a finer mesh, with the empty bands raised by HSE06's shift. Tauc's line is fitted where α is 100,000 to 400,000 per cm. The index is at 1550 nm, from that spectrum alone. The index leaves out the defects' absorption, below the Tauc gap or under 0.25 eV in r²SCAN. A nearly gapless cell's index can be a fifth from the others'.", "check_against_measurements": {"summary": "Against measurements on chalcogenide films and glasses, this method's mean error, and its root-mean-square error in a change, were: density 3% low and 4% (32 cases, and 1 with no value); Young's modulus 14% low and 20% (32 cases); index 7% high and 11% (18 cases); dielectric constant κ 4% high and 24% (8 cases, and 2 with no value); Tauc gap 22% low and 29% (27 cases). Over amorphous materials of all sorts, they were 1% high and 2% for 50 bond lengths, and 1% high and 13% for 53 coordination numbers. Between like materials the Tauc gap did no better than predicting no change. There were too few cases to judge dielectric constant κ. No formation energy or thermal conductivity was compared.", "properties": {"density": {"bar": "met", "least_change_taken_as_resolved": "10%"}, "Young's modulus": {"bar": "missed, with an error in a change of 20%, against a bar of 13% and 44% for predicting no change", "least_change_taken_as_resolved": "22%"}, "refractive index": {"bar": "missed, with an error in a change of 11%, against a bar of 3.5% and 22% for predicting no change", "least_change_taken_as_resolved": "13%"}, "mean bond length": {"bar": "missed, with an error in a change of 2.7% among films, against a bar of 2% and 22% for predicting no change", "least_change_taken_as_resolved": "4%"}, "mean coordination number": {"bar": "missed, with an error in a change of 13% (15% among films), against a bar of 10% and 69% for predicting no change", "least_change_taken_as_resolved": "17%"}}, "failed": {"Tauc gap, between like materials": "an error in a change of 29%, against a bar of 9% and 24% for predicting no change"}}, "atoms_in_the_cell": {"Ge": 31, "Se": 33, "Te": 36}, "density_g_per_cm3": 4.826, "youngs_modulus_gpa": 18.174, "mean_coordination": 2.64, "mean_bond_length_angstrom": 2.52, "formation_energy_ev_per_atom": -0.071, "static_dielectric_constant": 14.033, "refractive_index": 3.284, "tauc_gap_ev": 0.874, "bulk_modulus_gpa": 14.516, "shear_modulus_gpa": 7.037, "electronic_dielectric_constant": 9.454, "hse06_gap_between_levels_at_gamma_ev": 0.776, "failures": [], "structure_from_the_learned_potential": {"cubic_cell_side_angstrom": 14.766, "positions_angstrom": {"Ge": [[4.695, 10.27, 0.045], [5.317, 10.082, 6.632], [1.678, 12.283, 7.263], [13.483, 1.1, 10.793], [10.67, 11.296, 5.496], [10.219, 0.157, 7.275], [4.043, 3.062, 3.266], [7.993, 12.118, 8.696], [10.017, 8.255, 12.639], [3.65, 0.432, 5.767], [10.321, 2.85, 2.637], [7.424, 3.183, 1.617], [3.775, 8.804, 1.844], [6.465, 8.036, 12.325], [3.755, 14.527, 9.447], [13.722, 5.406, 7.769], [8.337, 5.662, 10.322], [12.026, 12.155, 1.974], [12.692, 4.839, 4.281], [5.501, 8.998, 3.651], [7.765, 8.556, 0.829], [10.968, 13.107, 10.419], [11.885, 14.057, 13.666], [11.933, 7.912, 5.945], [3.858, 3.991, 6.72], [12.949, 12.357, 5.846], [2.349, 6.522, 13.799], [9.941, 4.001, 8.181], [14.028, 7.385, 12.237], [0.745, 10.278, 14.33], [4.384, 13.819, 13.477]], "Se": [[4.897, 7.914, 5.692], [10.036, 9.232, 6.516], [14.672, 5.084, 5.566], [6.627, 6.897, 14.387], [2.257, 2.273, 6.346], [10.999, 14.139, 1.099], [5.1, 3.352, 1.156], [10.879, 5.818, 5.466], [5.049, 4.608, 4.756], [12.282, 3.687, 8.581], [7.613, 7.995, 3.138], [8.233, 9.489, 11.704], [3.488, 12.299, 0.35], [13.292, 13.416, 10.359], [14.39, 11.026, 7.19], [6.623, 14.172, 14.215], [10.343, 11.266, 9.12], [10.254, 12.669, 12.625], [6.972, 10.782, 0.526], [11.869, 1.399, 12.642], [9.049, 6.215, 8.115], [7.159, 9.838, 8.096], [1.482, 14.168, 8.718], [0.211, 7.783, 14.432], [10.082, 8.46, 0.282], [9.822, 0.312, 9.599], [13.168, 7.696, 7.971], [4.721, 0.831, 3.686], [3.31, 6.558, 1.369], [9.944, 5.97, 12.026], [6.094, 6.355, 10.677], [5.749, 11.214, 4.576], [8.772, 3.32, 10.17]], "Te": [[14.341, 13.11, 14.018], [12.248, 2.239, 4.416], [9.205, 2.366, 6.217], [4.415, 12.63, 11.114], [1.013, 7.959, 4.484], [13.987, 12.88, 3.507], [8.762, 13.042, 6.076], [12.656, 5.769, 1.872], [2.919, 1.247, 13.8], [1.114, 8.097, 10.575], [12.777, 14.708, 6.902], [4.256, 9.4, 12.385], [12.759, 10.59, 0.037], [13.611, 4.812, 12.182], [5.401, 14.241, 7.442], [3.336, 10.554, 8.296], [5.657, 3.26, 8.434], [0.963, 4.87, 9.354], [0.785, 4.184, 14.14], [12.216, 9.171, 11.591], [1.786, 10.091, 2.859], [6.37, 2.974, 12.59], [1.566, 3.822, 2.536], [0.708, 10.635, 11.589], [3.848, 2.303, 10.232], [2.25, 13.204, 4.926], [7.266, 0.453, 12.014], [8.723, 4.881, 3.13], [2.656, 6.153, 7.562], [14.716, 1.597, 3.002], [13.193, 8.723, 3.782], [11.841, 3.456, 0.578], [10.174, 10.693, 3.046], [0.993, 0.037, 12.207], [8.451, 1.018, 2.667], [8.591, 3.549, 14.107]]}}, "structure_relaxed_by_dft": {"cubic_cell_side_angstrom": 14.816, "positions_angstrom": {"Ge": [[4.672, 10.303, 0.055], [5.321, 10.139, 6.621], [1.7, 12.347, 7.271], [13.579, 1.093, 10.816], [10.726, 11.32, 5.516], [10.22, 0.187, 7.327], [4.017, 3.1, 3.268], [7.969, 12.181, 8.705], [10.009, 8.228, 12.688], [3.693, 0.478, 5.765], [10.36, 2.806, 2.586], [7.407, 3.132, 1.665], [3.738, 8.828, 1.844], [6.446, 8.033, 12.37], [3.83, 14.601, 9.459], [13.8, 5.425, 7.824], [8.298, 5.647, 10.342], [12.107, 12.192, 1.98], [12.772, 4.899, 4.346], [5.501, 9.011, 3.628], [7.751, 8.537, 0.827], [11.001, 13.182, 10.464], [11.987, 14.118, 13.723], [12.01, 7.929, 5.998], [3.9, 4.036, 6.702], [12.985, 12.393, 5.909], [2.354, 6.479, 13.844], [9.975, 4.013, 8.215], [14.031, 7.382, 12.222], [0.778, 10.217, 14.377], [4.437, 13.858, 13.502]], "Se": [[4.924, 7.96, 5.704], [10.124, 9.271, 6.565], [14.772, 5.132, 5.629], [6.593, 6.882, 14.437], [2.285, 2.32, 6.316], [11.088, 14.204, 1.115], [5.111, 3.399, 1.161], [10.927, 5.855, 5.517], [5.095, 4.642, 4.725], [12.322, 3.747, 8.67], [7.605, 7.971, 3.133], [8.239, 9.471, 11.717], [3.474, 12.349, 0.325], [13.331, 13.447, 10.33], [14.47, 11.08, 7.222], [6.652, 14.23, 14.289], [10.306, 11.33, 9.195], [10.343, 12.738, 12.689], [6.969, 10.769, 0.517], [11.998, 1.404, 12.676], [9.014, 6.202, 8.129], [7.168, 9.896, 8.08], [1.538, 14.24, 8.725], [0.178, 7.739, 14.421], [10.069, 8.465, 0.274], [9.829, 0.339, 9.661], [13.229, 7.719, 8.03], [4.693, 0.851, 3.637], [3.136, 6.581, 1.448], [9.906, 5.946, 12.054], [6.051, 6.361, 10.702], [5.743, 11.245, 4.548], [8.772, 3.307, 10.195]], "Te": [[14.433, 13.167, 14.054], [12.3, 2.27, 4.454], [9.286, 2.401, 6.187], [4.417, 12.678, 11.14], [1.111, 8.153, 4.691], [14.028, 12.923, 3.575], [8.837, 13.098, 6.083], [12.538, 5.827, 1.919], [2.995, 1.266, 13.756], [1.059, 8.128, 10.549], [12.779, 14.769, 6.939], [4.239, 9.407, 12.446], [12.818, 10.625, 0.069], [13.659, 4.79, 12.149], [5.466, 14.354, 7.443], [3.368, 10.642, 8.31], [5.718, 3.311, 8.39], [0.965, 4.908, 9.442], [0.757, 4.146, 14.173], [12.18, 9.188, 11.672], [1.816, 10.196, 2.957], [6.422, 2.996, 12.6], [1.531, 3.777, 2.47], [0.761, 10.665, 11.656], [3.959, 2.337, 10.233], [2.31, 13.283, 4.944], [7.346, 0.466, 12.104], [8.765, 4.817, 3.17], [2.698, 6.147, 7.612], [14.71, 1.584, 2.936], [13.32, 8.698, 3.851], [11.982, 3.461, 0.618], [10.229, 10.76, 3.058], [1.041, 0.011, 12.237], [8.456, 0.97, 2.74], [8.564, 3.591, 14.221]]}}, "run_times": ["melt and quench on a learned NEP in LAMMPS, and an anneal on PET-MAD-S 1.6, 6 runs (100 atoms): 852 to 1,208 s each on 4 vCPUs (AMD EPYC).", "r²SCAN+rVV10 relaxation in VASP, 6 runs (100 atoms): 388 to 2,035 s each on 16 vCPUs (AMD EPYC, Intel Xeon).", "r²SCAN response to a field in VASP, 3 runs (100 atoms): 2,576 to 2,954 s each on 16 vCPUs (AMD EPYC, Intel Xeon).", "r²SCAN+rVV10 force constants in VASP, 3 runs (100 atoms): 344 to 875 s each on 16 vCPUs (AMD EPYC).", "r²SCAN+rVV10 elastic constants in VASP, 6 runs (100 atoms): 863 to 1,526 s each on 16 vCPUs (AMD EPYC, Intel Xeon).", "HSE06 levels in VASP, 4 runs (100 atoms): 145 to 233 s each on 16 vCPUs (AMD EPYC, Intel Xeon).", "r²SCAN optical spectrum in VASP, 4 runs (100 atoms): 414 to 1,076 s each on 16 vCPUs (AMD EPYC, Intel Xeon).", "r²SCAN response to a field in VASP, with no result: 160 s on 16 vCPUs (AMD EPYC)."]}